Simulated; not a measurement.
{"formula": "ZnSiP2", "space_group": "I-42d", "property": "point defect", "of": {"defect": "Li on Zn's site"}, "method": {"name": "r²SCAN supercell at one k-point, searched from several starting structures in PBEsol, corrected for its size, and set against HSE06's band edges", "program": "VASP 6.6.1, with our DFT code for the band edges and the permittivity, and pydefect 0.10.1 for the correction", "known_error": "Twenty-four acceptors' levels were 0.26 eV from measured ones on average, and mostly too deep; formation energies were 0.5 eV off for Schottky and Frenkel pairs, nearly all in halides, and a like calculation of neutral oxygen vacancies was 0.8 eV off."}, "notes": ["Charges from +1 to −1 were calculated, in a supercell of 48 atoms whose images lie 10.0 Å apart. There, at one mean-value k-point, away from Γ, VASP relaxed six defect structures with PBEsol, and then, with r²SCAN, the best at each charge that the defect held. A relaxation stops, often at its first step in the second functional, once it is predicted to gain under 4 meV more in the first or 8 meV in the second, and that gain is counted. One that runs out of steps may have up to 50 meV left. The size correction (after Kumagai and Oba) uses a static permittivity of 11.2 to 11.3 by axis.", "Only the nearest neighbours are listed, so longer bonds may be left out.", "The remaining notes are on the crystal's structure and ground state.", "The gap in r²SCAN is typically 20 to 30% too narrow, by our tests."], "values": {"host_band_gap_eV": 1.99, "stable_charges": [0, -1], "transition_levels": [{"charges": "0/-1", "above_valence_band_eV": 0.04, "below_conduction_band_eV": 1.94, "kind": "shallow acceptor"}], "formation_energy_with_fermi_level_at_valence_band_top_eV": {"0": 1.37, "-1": 1.41}, "formation_energy_with_fermi_level_in_mid_gap_eV": 0.42, "growth_for_these_energies": {"favours_the_defect": "most", "chemical_potentials_from_elements_at_0_K_eV": {"Li": -1.27, "Zn": -1.02}, "in_equilibrium_with": ["solid SiP from the Materials Project", "solid Li₂SiP₂ from OQMD", "solid Li₃Si₃P₇ from OQMD"]}}, "structure": {"cell": {"a": 5.378, "c": 10.466}, "sites": [["Zn", "4a", 0, 0, 0], ["Si", "4b", 0, 0, 0.5], ["P", "8d", 0.2668, 0.25, 0.125]], "relaxed_in": "r²SCAN", "starting_structure": "a calculated one from the Open Quantum Materials Database"}, "ground_state": {"method": "r²SCAN", "program": "our DFT code", "energy_above_hull_meV_per_atom": 0, "magnetic_order": "none"}, "notes_on_the_results": {"notes": ["Aligned by the mean electrostatic potential, HSE06's valence-band top lies 0.33 eV below r²SCAN's, and its conduction-band bottom 0.10 eV above r²SCAN's, whose gap is 1.57 eV with the supercell's settings. Unless it is said below, a deep level stays put while those edges move, so its depth changes by that edge's shift.", "The level (0/−1) is shallow: no deeper state of its hole was found by a search that began in PBEsol, and a hydrogen-like model with a calculated band mass of 0.42 free-electron masses binds it by roughly 0.045 eV.", "At a charge of −1, it has 4 P at 2.38 Å, where Zn had 4 P at 2.36 Å.", "With the Fermi level less than 0.57 eV below the conduction-band bottom its energy is below zero, so it would form until it had pushed the Fermi level back."]}, "run_times": {"this_property": ["Our DFT code, r²SCAN single point (8 atoms, 75 k-points): 4 s on 4 vCPUs (AMD EPYC).", "Our DFT code, HSE06 single point with band energies (8 atoms, 75 k-points, bands at 2 k-points): 25 s on 16 vCPUs (AMD EPYC).", "Our DFT code, r²SCAN single point with band energies (8 atoms, 147 k-points, bands at 4 k-points): 4 s on 4 vCPUs (AMD EPYC).", "Our DFT code, r²SCAN DFPT Γ-point phonons, permittivity and Born charges with their ground state (8 atoms, 5×5×5 k-mesh, further k-points of its own for the field's response): 18 s on 16 vCPUs (AMD EPYC).", "pydefect, finite-size charge corrections, 5 runs: 2 to 3 s each on 4 vCPUs (AMD EPYC), summing to 11 s.", "Its runs, timed or not, include those on the perfect crystal, and any on an element, but not those behind its hull of competing phases."]}}